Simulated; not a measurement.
{"conductor": "Re (hcp)", "space_group": "P6_3/mmc (194)", "shape": "a free-standing wire along [10-10]", "atoms_in_the_bare_cut's_repeat": "Re15", "nominal_diameter_nm_at_r²SCAN's_lattice": 0.77, "series": ["The wires of Re (hcp) along [10-10]", "Conductors' bare wires of about 0.8 nm in diameter"], "about": "The ballistic conductance counts the channels that are open along the current, with the atoms at rest. It's the most that this perfect periodic structure could pass, with ideal contacts, and isn't a resistivity: a real line conducts far less once it's longer than a mean free path, and roughness can scatter its surface's states most.", "method": "Plane-wave PAW DFT in VASP, in r²SCAN, PBEsol, RPBE and PBEsol+SOC, at 450 eV, with the datasets Re, about 11 Å of vacuum and no dipole correction. The structure is r²SCAN's, and in PBEsol and RPBE it's scaled evenly to that method's own bulk volume, without being relaxed again. PBEsol+SOC adds spin–orbit coupling to PBEsol's converged potential, without further self-consistency. The self-consistent run, which gives the work function, has a Gaussian smearing of 0.06 eV, and k-points that span 60 Å or more. In its fixed potential we took the bands and their slopes at 40 k-points in r²SCAN, on a mesh that is 3 times as fine near the Fermi level. Our own script then continued each level linearly across its cell of that mesh, found the chemical potential at 300 K, and averaged the number of open channels over the electrons' energies. The bulk's values are calculated likewise, along the same direction. The nominal diameter and cross-section are those of a cylinder that holds the conductor's atoms at the bulk's mean volume for an atom. The excess energy is at 0 K, over as much of the bulk crystal as its atoms make. 1 fΩ m² is 10⁻¹⁵ Ω m², and one quantum is 77.5 µS.", "structure_found_by": "Of the round cuts of about this diameter through the crystal, we took the one that breaks the fewest bonds for its girth, by a count of bonds and not by DFT. It keeps r²SCAN's bulk lattice along its axis, in the shortest repeat. PBEsol relaxed all its atoms, both as cut and from a shaken start with no symmetry. The shaken one ended no lower, to within 6 meV, so r²SCAN then relaxed the other. Longer repeats and other packings weren't searched, so it needn't be the lowest form, and a real wire might reconstruct or break up. r²SCAN's relaxation has 0.1 eV of smearing, and k-points that span 80 Å or more. With those it also tried a start with parallel moments and one with mixed signs. No moment of 0.1 μB stayed that lowers the cell by 3 meV, so the final runs start with no spin. r²SCAN was also searched again with its final run's settings, from parallel and mixed moments, and the lowest settled state is taken if it's over 3 meV lower, in that method alone and with no further relaxation.", "tests": "Our sums gave free electrons' exact conductance within 1% in one, two and three dimensions, but they can miscount at a node or a small gap, usually upwards, unless the mesh there is very fine. Several metals' bulk conductances are within about 1% of those that a second code, our DFT code, gave by another method, and CoSi's and CuAl2's within 3%. A finer mesh moved most tested bulks' by at most about 1%. In six wires, of Cu, Ru, Mo, NiAl, CoSi and NbAs, a cutoff of 600 eV, 5 Å more vacuum or denser k-points in the self-consistent run moved r²SCAN's conductance by at most 1.3%, its excess energy by 0.2% and its work function by 0.09 eV (2%). Two other settings matter more. ", "lab_check": "The conductance hasn't been checked against measurements. The work functions missed our check, on 24 clean faces of ten elements, in films of 1.5 nm or more, against Derry, Kern and Worth's recommended values (as arXiv:1902.07811 quotes them). On average r²SCAN's were 0.28 eV (5.9%) off, PBEsol's 0.20 eV (4.2%) and RPBE's 0.41 eV (8.7%), mostly too low, where our mark was 5%. Their changes between faces were 38 to 43% off, against a mark of 35%, though about 89% had the right sign.", "results": {"r²SCAN": {"ballistic_conductance_along": {"[10-10]": {"in_quanta_of_2e2_over_h": 3.36, "per_area_of_the_cross_section_per_fOhm_m2": 0.565, "the_bulk's_per_fOhm_m2": 1.11, "over_the_bulk's": 0.507, "quanta_with_the_chemical_potential_shifted_by_eV": {"-0.2": 4.24, "-0.1": 2.68, "+0.1": 4.14, "+0.2": 5.62}, "conductivity_over_the_bulk's_if_all_states_had_one_lifetime": 0.242}}, "density_of_states_at_the_chemical_potential_per_eV_and_atom_of_the_conductor": 0.828, "the_bulk's_density_of_states": 0.708, "work_function_eV": 4.22, "excess_energy_eV_per_atom": 1.707, "excess_energy_per_nominal_surface_J_m2": 3.57}, "PBEsol": {"lengths_scaled_by": 0.9967, "ballistic_conductance_along": {"[10-10]": {"in_quanta_of_2e2_over_h": 3.6, "per_area_of_the_cross_section_per_fOhm_m2": 0.609, "the_bulk's_per_fOhm_m2": 1.16, "over_the_bulk's": 0.527, "quanta_with_the_chemical_potential_shifted_by_eV": {"-0.2": 4.14, "-0.1": 2.59, "+0.1": 5.09, "+0.2": 5.45}, "conductivity_over_the_bulk's_if_all_states_had_one_lifetime": 0.247}}, "density_of_states_at_the_chemical_potential_per_eV_and_atom_of_the_conductor": 1.0, "the_bulk's_density_of_states": 0.742, "work_function_eV": 4.31, "excess_energy_eV_per_atom": 1.802, "excess_energy_per_nominal_surface_J_m2": 3.79}, "RPBE": {"lengths_scaled_by": 1.0086, "ballistic_conductance_along": {"[10-10]": {"in_quanta_of_2e2_over_h": 3.49, "per_area_of_the_cross_section_per_fOhm_m2": 0.576, "the_bulk's_per_fOhm_m2": 1.1, "over_the_bulk's": 0.523, "quanta_with_the_chemical_potential_shifted_by_eV": {"-0.2": 4.21, "-0.1": 2.84, "+0.1": 4.88, "+0.2": 5.29}, "conductivity_over_the_bulk's_if_all_states_had_one_lifetime": 0.242}}, "density_of_states_at_the_chemical_potential_per_eV_and_atom_of_the_conductor": 1.0, "the_bulk's_density_of_states": 0.775, "work_function_eV": 4.1, "excess_energy_eV_per_atom": 1.518, "excess_energy_per_nominal_surface_J_m2": 3.12}, "PBEsol+SOC": {"lengths_scaled_by": 0.9967, "ballistic_conductance_along": {"[10-10]": {"in_quanta_of_2e2_over_h": 2.87, "per_area_of_the_cross_section_per_fOhm_m2": 0.485, "the_bulk's_per_fOhm_m2": 0.974, "over_the_bulk's": 0.498, "quanta_with_the_chemical_potential_shifted_by_eV": {"-0.2": 3.14, "-0.1": 2.91, "+0.1": 3.9, "+0.2": 4.67}, "conductivity_over_the_bulk's_if_all_states_had_one_lifetime": 0.189}}, "density_of_states_at_the_chemical_potential_per_eV_and_atom_of_the_conductor": 0.896, "the_bulk's_density_of_states": 0.667}}, "agreement_on_the_conductance_per_area": {"[10-10]": {"range_across_methods_as_percent_of_their_mean": 22, "it_is": "below the bulk's in every method"}}, "inside_the_wire": {"about": "In r²SCAN. The shares of the conductance along [10-10] weigh each state by its projections on the atoms' spheres, which favour d orbitals.", "a_bond_joins_atoms_of_the_ideal_cut_within_A": 3.29, "percent_of_the_bulk's_bonds_lost": 34, "mean_change_in_a_bond's_length_percent": -3.1, "widest_distance_across_between_nuclei_A": 6.6, "percent_of_atoms_that_lost_a_bond": 93, "percent_of_the_conductance_on_those": 96}, "structure_in_r²SCAN": {"repeat_A": [[4.7774, 0.0, 0.0]], "currents'_directions": {"[10-10]": [1.0, 0.0, 0.0]}, "atoms_A": [["Re", 1.691, 4.525, 7.838], ["Re", 3.917, 6.122, 7.838], ["Re", 3.917, 2.928, 7.838], ["Re", 3.152, 4.525, 5.672], ["Re", 0.835, 5.91, 5.795], ["Re", 0.835, 3.14, 5.795], ["Re", 3.152, 4.525, 10.003], ["Re", 1.716, 7.194, 7.838], ["Re", 1.715, 1.856, 7.838], ["Re", 0.835, 5.91, 9.88], ["Re", 0.835, 3.14, 9.88], ["Re", 3.109, 6.978, 5.618], ["Re", 3.109, 2.072, 5.618], ["Re", 3.109, 6.978, 10.057], ["Re", 3.109, 2.072, 10.057]]}, "run_times": ["r²SCAN relaxation of a bulk crystal, in VASP, 2 runs (2 atoms): 23 to 32 s each on 16 vCPUs (AMD EPYC).", "r²SCAN bands of a bulk crystal, in VASP (2 atoms): 216 s on 16 vCPUs (AMD EPYC).", "PBEsol relaxation of a bulk crystal, in VASP, 2 runs (2 atoms): 10 to 29 s each on 16 vCPUs (AMD EPYC).", "PBEsol bands of a bulk crystal, in VASP (2 atoms): 91 s on 16 vCPUs (Intel Xeon).", "RPBE relaxation of a bulk crystal, in VASP, 2 runs (2 atoms): 10 to 31 s each on 16 vCPUs (AMD EPYC, Intel Xeon).", "RPBE bands of a bulk crystal, in VASP (2 atoms): 67 s on 16 vCPUs (AMD EPYC).", "PBEsol bands with spin–orbit coupling of a bulk crystal, in VASP (2 atoms): 320 s on 16 vCPUs (Intel Xeon).", "PBEsol relaxation of a wire, in VASP, 2 runs (15 atoms): 218 to 342 s each on 32 vCPUs (AMD EPYC, Intel Xeon).", "r²SCAN relaxation of a wire, in VASP (15 atoms): 479 s on 32 vCPUs (Intel Xeon).", "r²SCAN single point of a wire, in VASP, 4 runs (15 atoms): 482 to 1,709 s each on 32 vCPUs (AMD EPYC, Intel Xeon).", "r²SCAN bands of a wire, in VASP (15 atoms): 1,144 s on 32 vCPUs (AMD EPYC).", "r²SCAN single point of a bulk crystal, in VASP (2 atoms): 48 s on 16 vCPUs (AMD EPYC).", "PBEsol bands of a wire, in VASP (15 atoms): 476 s on 32 vCPUs (AMD EPYC).", "PBEsol single point of a bulk crystal, in VASP (2 atoms): 50 s on 16 vCPUs (AMD EPYC).", "RPBE bands of a wire, in VASP (15 atoms): 735 s on 32 vCPUs (AMD EPYC).", "RPBE single point of a bulk crystal, in VASP (2 atoms): 29 s on 16 vCPUs (Intel Xeon).", "PBEsol bands with spin–orbit coupling of a wire, in VASP (15 atoms): 1,879 s on 32 vCPUs (AMD EPYC)."]}